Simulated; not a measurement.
{"series": "XPS lines: Impurities in place of the oxide's cation at interface 1, in a stack of monoclinic HfO₂(010) between TiN(001) electrodes with 7.5 more O per nm², by the element", "what_changes": "the element. The atom with the hole differs too, as each member says", "about": "These values are gathered from the members' own records, and the series may have further members that aren't given here. A pair of members is compared in the methods that have both. The methods disagree on it if two put it in opposite orders, each by more than any stated margin, and it's otherwise too close to tell if one is within that margin. Signs are counted likewise. A percentage is null where the mean size is within the margin. Agreement between methods doesn't show that they're right.", "quantities": [{"quantity": "the change that the defect makes in an atom's O 1s binding energy, in eV", "methods_and_checks": ["XPS binding energies by ΔSCF in VASP 6.6.1, with plane waves to 420 eV and PAW potentials, in the meta-GGA r²SCAN, the meta-GGA LAK and the GGA PBEsol, each self-consistent. A binding energy is the total energy with one core electron taken from one atom, less the ground state's, with the atoms held. The valence electrons relax about the hole. The hole is spherical and has no spin, and the other core electrons are frozen, so there are no multiplets, spin–orbit splittings, satellites or widths. The structures were relaxed beforehand in our DFT code's r²SCAN. The runs have the one k-point (¼, ¼, 0), 0.2 eV of Gaussian smearing and no spin. The electron goes to the Fermi level, so the cell stays neutral. The hole's periodic images are removed by this study's own model of a Gaussian charge between grounded plates, with the oxide's calculated optical permittivity. The metal's electrons screen the hole, partly on its own atom, whose gain is counted in the bands within about 1 eV of the Fermi level. Holes are made only in the metal and within about 5.5 Å of it, since in so small a cell a further one and its images can pull the oxide's conduction band down to the Fermi level. The defect has the lowest form that a search found near its site, from starts that were built by rule or proposed by learned potentials. It's named as it was built, and its bonds show what it became. Only a few of the added and near atoms have a hole. Most near ones were picked for a bond to an added atom or for the largest change of their potential in our DFT code, so they aren't typical. The Fermi level sets its charge. Its own images are removed by that model too, with the static permittivity and a charge that is fitted to the far atoms' levels. Each binding energy is calculated as a difference from the same line in a gas, and put on an absolute scale by the measured O 1s at 539.9 eV in H₂O (as given in Huang, J. Chem. Theory Comput., 20, 7990, 2024). A shift uses no measured value. Against measurements, this study's HSE06 values (r²SCAN's at metals) were off on average by 0.32 eV (28.4%) in 55 shifts of atoms at interfaces or defects (with the right sign in 50 of the 51 of 0.3 eV or more), 0.33 eV (12.1%) in 16 shifts between layers (with the right sign in 16 of the 16 of 0.3 eV or more) and 0.42 eV (42% of a typical shift of 1 eV) in 38 lines counted from another element's or from a metal's Fermi level. Our marks are 25% with nine right signs in ten for each of the first two groups, and 0.5 eV for the third. By those, the first misses. Without GeO₂'s values, whose miss led us to change Ge's PAW file, the first group was 0.29 eV (26.6%) off, and the first misses. 49 more measured values have no calculated one. A measured peak's assignment to a bonding is itself often inferred, and some were measured on another shell, as Ga's and Ge's 3d. Of the shifts in the first two groups, O's 12 were 0.50 eV (32.1%) off. As a test of the frozen core, HSE06's shifts between gas molecules were set against all-electron ΔSCF in PySCF: O 1s was, on average over 15 shifts, 0.02 eV (1%) off. Each value is one atom's, in one small model, and atoms of one bonding differ by a few tenths of an eV in a glass. The core is frozen but for the hole."], "members": [{"member": "Al in place of Hf (built at Hf130), 3.4 Å into the monoclinic HfO₂(010) from the electrode's outer plane at interface 1: O124, 3.0 Å from the defect's centre, with bonds to two Ti and one Hf", "r²SCAN": 0.04, "LAK": 0.03, "PBEsol": 0.03}, {"member": "Al in place of Hf (built at Hf130), 3.4 Å into the monoclinic HfO₂(010) from the electrode's outer plane at interface 1: O146, bonded to the added Al, with bonds to three Hf and one Al", "r²SCAN": 0.57, "LAK": 0.56, "PBEsol": 0.53}, {"member": "La in place of Hf (built at Hf130), 3.0 Å into the monoclinic HfO₂(010) from the electrode's outer plane at interface 1: O142, bonded to the added La, with bonds to three Hf and one La", "note": "With the defect, 24 bonds beyond the defect's own atoms have formed or broken, so the changes include a rearrangement of the stack.", "r²SCAN": -0.91, "LAK": -0.94, "PBEsol": -0.85}, {"member": "Si in place of Hf (built at Hf130), 3.4 Å into the monoclinic HfO₂(010) from the electrode's outer plane at interface 1: O124, 3.1 Å from the defect's centre, with bonds to two Ti and one Hf", "r²SCAN": 0.08, "LAK": 0.08, "PBEsol": 0.07}, {"member": "Si in place of Hf (built at Hf130), 3.4 Å into the monoclinic HfO₂(010) from the electrode's outer plane at interface 1: O146, bonded to the added Si, with bonds to three Hf and one Si", "r²SCAN": 1.23, "LAK": 1.25, "PBEsol": 1.15}, {"member": "Ti in place of Hf (built at Hf130), 2.9 Å into the monoclinic HfO₂(010) from the electrode's outer plane at interface 1: O126, bonded to the added Ti, with bonds to two Ti and one Hf", "r²SCAN": 0.05, "LAK": 0.04, "PBEsol": 0.05}, {"member": "Ti in place of Hf (built at Hf130), 2.9 Å into the monoclinic HfO₂(010) from the electrode's outer plane at interface 1: O149, 2.7 Å from the defect's centre, with bonds to three Hf", "r²SCAN": -0.26, "LAK": -0.26, "PBEsol": -0.28}], "agreement": {"margin": 0.1, "all methods": {"on_each_member's_sign": {"agree": 4, "disagree": 0, "too_close_to_tell": 3}, "on_each_pair's_order": {"agree": 18, "disagree": 0, "too_close_to_tell": 3}}, "LAK against r²SCAN": {"on_each_member's_sign": {"agree": 4, "disagree": 0, "too_close_to_tell": 3}, "on_each_pair's_order": {"agree": 18, "disagree": 0, "too_close_to_tell": 3}, "mean_difference": -0.00571, "mean_absolute_difference_as_percent_of_the_mean_size": 2.5, "mean_absolute_difference_in_changes_between_members_as_percent_of_their_mean_size": 2.2}, "PBEsol against r²SCAN": {"on_each_member's_sign": {"agree": 4, "disagree": 0, "too_close_to_tell": 3}, "on_each_pair's_order": {"agree": 18, "disagree": 0, "too_close_to_tell": 3}, "mean_difference": -0.0143, "mean_absolute_difference_as_percent_of_the_mean_size": 7.0, "mean_absolute_difference_in_changes_between_members_as_percent_of_their_mean_size": 6.3}}}]}